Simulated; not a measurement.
{"material": "Fm-3m CaF₂(111) on Im-3m Fe(111)", "what": "A dielectric film's permittivity, and the inverse capacitance of its ideal interface, calculated in r²SCAN+rVV10", "check_against_measurements": "The interface capacitance from this method failed its check against measurements, so it is only an ideal, abrupt interface's and shouldn't be taken for a real device's. On six measured capacitors it did worse than guessing, being about 60 m²/F too low for two of amorphous Al₂O₃, for which sapphire stood in, and from 7 too low to 9 too high for the others. The permittivities were far better than guessing, but also missed the bars that were set beforehand: the static one through a few crystals with soft modes, and the electronic one narrowly.", "cell": {"method": "Both lattices are from r²SCAN+rVV10 in VASP, and the electrode is strained to fit the film. This is the pair's smallest fit, whose faces needn't be those that would grow. The learned potential PET-MAD, with D3's dispersion, relaxed 32 placings and chose the endings and how the two lie. The potential has no spin, so it held the electrode rigid, with stand-ins for any Fe or Co. r²SCAN+rVV10 in our DFT code then relaxed the stack to 0.01 eV/Å, within any symmetry that it nearly had, and with the electrode's last 3 Å held where that potential left it. In DFT the electrode started as a ferromagnet. It wasn't searched for unstable modes, and nothing tests whether the two would react.", "film": {"bulk_lattice_lengths_A": [5.427, 5.427, 5.427], "atoms": 21, "thickness_between_outer_atoms_A": 20.2, "plane_at_the_interface_before_relaxing": "1 F"}, "electrode": {"bulk_lattice_lengths_A": [2.855, 2.855, 2.855], "atoms": 12, "thickness_between_outer_atoms_A": 9.5, "plane_at_the_interface_before_relaxing": "1 Fe", "strain_in_the_plane": "−5.0% and −5.0%"}, "shortest_distance_across": "2.03 Å, from the electrode's Fe to the film's F"}, "definitions": "The permittivity is along the film's normal. For a film of thickness t, 1/C per area is t/(ε ε₀) plus this one interface's inverse capacitance, and a capacitor's other interface adds its own. t counts from where the film would begin if all its atoms had the density of its middle, and each Å by which that plane is moved into the film adds 11.29/ε m²/F. A negative value only means that the film acts thinner than t. The added oxide thickness is the same quantity in Å of SiO₂. The electrode's imperfect screening is included. A small part of that, the Fermi level's rise within its bands, was worked out from its levels outside the program. Here t counts from 1.15 Å above the electrode's highest atom. Our DFT code's own output counts t from the input's dielectric_boundary, midway between the two sides, and lacks that small part, so it prints another value.", "with_relaxed_ions": {"method": "r²SCAN+rVV10, on 8×8 k-points with 0.15 eV of Gaussian smearing. A charged sheet over the film draws in 3×10¹² electrons per cm², and the values come from a straight line through the potential's change in the film. The ions relax in its field, at 0 K, with the film free along its normal and in shear but clamped in its plane. Constant forces cancel those that the first relaxation left.", "program": "Our DFT code (PAW, 500 eV)", "known_error": "The permittivity was a median of 4% from measurements at room temperature, on 39 crystals, but four of the five measured above 30 came out 18 to 110% too high. The inverse capacitance failed its check, and in trials on about 40 stacks a thicker film, a tighter relaxation or an electrode's finer k-mesh moved it by up to 0.8 m²/F, but for one that then fell into another structure.", "moment_of_the_cell_bohr_magnetons": 31.8, "errors_from_the_lines_bend_and_any_leak_alone": {"permittivity": 0.009, "inverse_capacitance_m2_per_F": 0.02}, "static_permittivity": 6.91, "inverse_interface_capacitance_m2_per_F": 0.1, "added_oxide_thickness_A": 0.0}, "with_frozen_ions": {"method": "r²SCAN+rVV10, on 8×8 k-points with 0.15 eV of Gaussian smearing. A charged sheet over the film draws in 3×10¹² electrons per cm², and the values come from a straight line through the potential's change in the film. The ions are frozen.", "program": "Our DFT code (PAW, 500 eV)", "known_error": "The permittivity was 5% too high on average, against 36 measured crystals. This inverse capacitance wasn't compared with measurements. A k-mesh twice as fine moved it by up to 0.3 m²/F on ten electrodes. VASP repeated it within 0.5 on five of the six stacks that had a value in both codes.", "moment_of_the_cell_bohr_magnetons": 31.8, "errors_from_the_lines_bend_and_any_leak_alone": {"permittivity": 0.0005, "inverse_capacitance_m2_per_F": 0.01}, "electronic_permittivity": 2.21, "inverse_interface_capacitance_m2_per_F": 0.7, "added_oxide_thickness_A": 0.2}, "bulk_crystal": {"method": "The dielectric response of the film's bulk crystal in r²SCAN+rVV10, along the film's normal, at 0 K and in a fixed cell", "program": "our DFT code", "known_error": "Against measurements, the electronic value was 5% too high on average (41 crystals). The static one was a median of 5% off (43), but up to 60% too high where a mode is soft, and over three times too high in rutile.", "pressure_at_this_lattice_GPa": -0.5, "static_permittivity": 7.05, "electronic_permittivity": 2.2}, "structure": {"about": "As relaxed above. The first 21 atoms are the film's.", "cell_in_the_plane_A": [[3.837, 0.0], [-1.919, 3.323]], "symbols": "F Ca F F Ca F F Ca F F Ca F F Ca F F Ca F F Ca F Fe Fe Fe Fe Fe Fe Fe Fe Fe Fe Fe Fe", "positions_A": "0.00 2.22 37.71; -1.92 3.33 36.92; 1.92 1.11 36.13; -1.92 3.33 34.59; 1.92 1.11 33.80; 0.00 2.22 33.02; 1.92 1.11 31.46; 0.00 2.22 30.68; 0.00 0.01 29.90; 0.00 2.22 28.33; 0.00 0.01 27.56; 1.92 1.11 26.78; 0.00 0.01 25.21; 1.92 1.11 24.43; 0.00 2.22 23.66; 1.92 1.11 22.09; 0.00 2.22 21.31; 0.00 0.01 20.53; 0.00 2.22 18.98; 0.00 0.01 18.19; 1.92 1.11 17.51; 0.00 2.22 6.00; 0.00 0.01 6.87; 1.92 1.11 7.74; 0.00 2.22 8.61; 0.00 0.01 9.47; 1.92 1.11 10.34; 0.00 2.22 11.19; 0.00 0.01 12.03; 1.92 1.11 12.93; 0.00 2.22 13.84; 0.00 0.01 14.56; 1.92 1.11 15.48"}, "run_times": ["structure search with the learned potential PET-MAD and D3 (33 atoms): 99 s on 16 vCPUs (AMD EPYC).", "r²SCAN+rVV10 relaxation of the stack in our DFT code (33 atoms): 106 s on 16 vCPUs (AMD EPYC).", "r²SCAN+rVV10 gating of the stack with frozen ions in our DFT code (33 atoms): 144 s on 16 vCPUs (AMD EPYC).", "r²SCAN+rVV10 gating of the stack with relaxed ions in our DFT code (33 atoms): 360 s on 16 vCPUs (AMD EPYC).", "r²SCAN+rVV10 dielectric response of the bulk crystal in our DFT code (3 atoms): 15 s on 16 vCPUs (AMD EPYC)."]}